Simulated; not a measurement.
{"formula": "Cs5InCl6", "space_group": "C2/m", "property": "refractive index and optical absorption", "method": {"name": "r²SCAN+rVV10 by independent particles, moved to HSE06's gap, without excitons, local fields, phonons or spin–orbit coupling", "program": "dft", "known_error": "In our tests on 54 crystals with direct gaps over 1.2 eV, it missed the refractive index measured below the gap by 3% on average, while Abbe numbers were about a quarter too high, and absorption near the edge was often only half the measured."}, "notes": ["The onsets rest on HSE06's gap, which is too narrow in such halides, and leave out excitons, which lower a real edge and so take back part of that error. In our tests on five, that gap lay from 1.5 eV under the measured edge of absorption to 0.3 above it.", "Coordinates of k are in the reciprocal axes of the conventional cell.", "The remaining notes are on the crystal's structure and ground state.", "The gap of a halide in r²SCAN+rVV10 is typically 25 to 35% too narrow, by our tests."], "caution": "Some of these results are doubtful; see the notes after them.", "values": {"refractive_index_at_long_wavelengths": 1.67, "electronic_permittivity": 2.8, "refractive_index_at_589_nm": 1.71, "birefringence_at_long_wavelengths": 0.001, "birefringence_at_589_nm": 0.001, "abbe_number": 28, "onset_of_direct_absorption_at_1_per_μm_eV": 4.89, "onset_above_band_gap_eV": 0.01, "onset_of_direct_absorption_at_10_per_μm_eV": 4.98, "direct_absorption_at_589_nm_per_μm": 0, "efficiency_of_an_ideal_solar_cell_0.5_μm_thick_by_direct_absorption_percent": 0.0}, "structure": {"cell": {"a": 8.357, "b": 14.467, "c": 8.351, "beta": 109.53}, "sites": [["Cs", "2a", 0, 0, 0], ["Cs", "4g", 0, 0.3301, 0], ["Cs", "4h", 0, 0.1656, 0.5], ["In", "2d", 0, 0.5, 0.5], ["Cl", "4i", 0.2641, 0, 0.7441], ["Cl", "8j", 0.2387, 0.341, 0.7403]], "relaxed_in": "r²SCAN+rVV10", "starting_structure": "a calculated one from the Alexandria database"}, "ground_state": {"method": "r²SCAN+rVV10", "program": "dft", "energy_above_hull_meV_per_atom": 73, "magnetic_order": "none"}, "notes_on_the_results": {"notes": ["Every transition is moved up by 0.62 eV, which makes the least direct gap 4.89 eV, as in HSE06. That is also its band gap.", "The transition across r²SCAN+rVV10's least direct gap, at the zone-boundary point k = (0, 0, 0.5), is allowed: its Kane energy 2|p|²/m is 1.86 eV, as a mean over polarisations.", "The polarisations' onsets lie close together: their spread, from where one reaches 1 per μm to where all do, is 0.08 eV.", "Up to 12 eV, the mean ε₂, smoothed by 0.1 eV, has peaks of 3.6 at 5.2 eV, 4.3 at 6.8 eV, 2.2 at 8.7 eV and 3.3 at 10.1 eV.", "Spin–orbit coupling, which is left out, narrows the band gap by 0.06 eV, and may move the onsets by as much."]}, "run_times": {"this_property": ["HSE06 single point with band energies (12 atoms, 18 k-points, bands at 9 k-points): 24 s on 16 vCPUs (Intel Xeon).", "r²SCAN+rVV10 single point with independent-particle optics (12 atoms, 36 k-points, 130 bands, k·p interpolation between the k-points): 72 s on 4 vCPUs (Intel Xeon).", "r²SCAN+rVV10 single point with independent-particle optics (12 atoms, 36 k-points, 1 k-point for the optics, 37 empty bands): 47 s on 4 vCPUs (Intel Xeon).", "Together these used 14 vCPU-minutes."]}}